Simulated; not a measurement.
{"formula": "Rh2FeSi", "space_group": "Cmcm", "property": "orbital make-up of the electronic states", "method": {"name": "r²SCAN, with Löwdin's projections of the states", "program": "our DFT code", "known_error": "In our tests on 61 crystals, our DFT code and VASP agreed within 0.05 eV on a centre and 1 point on a share nine times in ten, but another choice of orbitals often changes a share by 10 to 60% of itself, and typically moves a centre by 0.1 eV, or by 0.3 for an early metal's d and 0.7 for a metal's p."}, "notes": ["Our DFT code projects the states on free atoms' orbitals, made orthogonal by Löwdin's method, and our own script averages over energy, so counts and shares are approximate.", "A shell's centre is the mean energy of the middle 80% of its filled states, over all its element's atoms, and its marks are the means around their 10% and 90% points. Its count includes its share of the bonds, so a formally empty shell has one too.", "Energies are from the Fermi level, and states are counted down to −12 eV, or −17 for Si 3p. A shell may have gaps between its marks, so its centre is a mean and needn't be a level. Weight in a distant band can pull a mark far out, and the centre too.", "Densities of states are of both spins, and are converged to about 5%, except beside narrow peaks and in dips. Those at the Fermi level are averaged over about 0.1 eV, so beside a steep edge they take in its tail.", "The rest of the states lies in shells that aren't named, such as most elements' outer s, or in no orbital, as between the atoms. Most metals' empty p shells aren't projected on, so their neighbours' counts and shares take in part of that weight.", "The remaining notes are on the crystal's structure and ground state.", "r²SCAN puts the magnetic metals Cr, Fe and Co too low in energy beside many of their compounds, so one that has been made can seem unstable, most of all where that element is among its competing phases.", "r²SCAN can give a metal moments that are too large, or that the real one lacks, and can choose the wrong order."], "caution": "The crystal's structure or ground state is in some doubt; see the notes after the results.", "values": {"filled_shells": {"Rh 4d": {"electrons_per_atom": 8.4, "centre_eV": -3.32, "lower_mark_eV": -5.8, "upper_mark_eV": -1.2}, "Fe 3d": {"electrons_per_atom": 6.4, "centre_eV": -3.89, "lower_mark_eV": -5.6, "upper_mark_eV": -1.3}, "Si 3p": {"electrons_per_atom": 2.7, "centre_eV": -4.97, "lower_mark_eV": -7.7, "upper_mark_eV": -1.6}}, "states_at_the_fermi_level_per_eV_per_atom": 0.45, "mean_states_per_eV_per_atom_in_ranges_from_the_fermi_level": {"−1.5 to 0 eV": 0.62, "−0.3 to 0 eV": 0.42, "0 to 0.3 eV": 0.56, "0 to 1.5 eV": 0.82}, "shares_at_the_fermi_level_percent": {"Fe 3d": 43, "Rh 4d": 38, "Si 3p": 8, "the rest": 11}, "states_at_the_fermi_level_per_eV_per_atom_of_its_element": {"Rh 4d": 0.35, "Fe 3d": 0.78, "Si 3p": 0.14}}, "structure": {"cell": {"a": 2.852, "b": 10.611, "c": 6.994}, "sites": [["Rh", "8f", 0, 0.13, 0.0372], ["Fe", "4c", 0, 0.474, 0.25], ["Si", "4c", 0, 0.7494, 0.25]], "relaxed_in": "r²SCAN", "starting_structure": "a calculated one from the Alexandria database"}, "ground_state": {"method": "r²SCAN", "program": "our DFT code", "energy_above_hull_meV_per_atom": 76, "magnetic_order": "ferromagnetic", "kind_of_order_is_decided_in_this_method": false}, "notes_on_the_results": {"notes": ["Within 1.5 eV of the Fermi level the density of states, per eV and atom and averaged over about 0.1 eV, is highest (1.08) at +0.90 eV. It stays above half of that from +0.12 to +1.38 eV. Within 1.5 eV of the Fermi level it is lowest (0.33) at −0.35 eV.", "The remaining notes are on the crystal's structure and ground state.", "Another structure of this formula, one built by analogy with a form of Rh₂FeSn, in space group I4/mmm, lies 26 meV per atom below the crystal.", "The magnetic order is undecided, since the lowest states are too close to rank with confidence."]}, "run_times": {"this_property": ["Our DFT code, r²SCAN single point with density of states (8 atoms, 845 k-points, 5,760-point k-mesh for the density of states, spin-polarised): 94 s on 16 vCPUs (Intel Xeon)."]}}